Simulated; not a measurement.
{"material": "amorphous Nb₀.₈Sn₀.₂O₂.₄ on GaN", "family": "amorphous insulators on GaN and silicon carbide", "design": {"channel": "GaN", "host": "Nb", "guest": "Sn", "share": 0.2, "nitrogen": 0}, "what": "one periodic stack of amorphous Nb₀.₈Sn₀.₂O₂.₄ and GaN(0001), with two interfaces", "formula": "Ga120Nb24Sn6H18N120O81", "method": "Quenched from the melt with the learned potential PET-MAD, and partly relaxed in r²SCAN with the channel's inner planes held. The barriers use this stack's line-up, HSE06 edges for the channel, and dielectric-dependent PBE0 edges for the vibrating glass. The channel is two mirrored halves, whose backs are capped with hydrogen and face each other across a gap.", "check_against_measurements": {"summary": "Barriers for holes were compared with 18 photoemission values from three groups, mostly of simple oxides on GaN. A change of insulator within one group's values was 0.63 eV off, against 1.03 eV for predicting no change, but among the metal oxides alone it was hardly better than predicting no change. Barriers for electrons failed the same check (1.6 eV off, no better than no change), and oxynitrides, the interface's own dipole and the other properties are unchecked.", "properties": {"barrier for holes": {"bar": "missed, with an error in a change of 0.63 eV, where 0.5 was allowed and predicting no change gives 1.03", "least_change_taken_as_resolved": "0.65 eV"}}, "failed": {"barrier for electrons": "an error in a change of 1.63 eV, against a bar of 0.50 and 1.60 for predicting no change"}}, "known_limit": "Against 12 measured cases on GaN and SiC, ten of this method's conduction edges were within about 0.8 eV, as often high as low. MgO's was about 3 eV too low, and that of an oxide of Al and Ti 1.5 eV too high. So a change in the barrier for electrons between insulators was no better than predicting none.", "caveats": ["By our own rule, a cell is partly crystallised if its cations' strongest Bragg peak is over half a perfect crystal's. Glassy ones have 0.15 to 0.4 of it, and some lie between.", "The hybrid's gaps of these glasses can miss those of real films by about 2 eV either way. Silica's is 9.9 eV against a measured 8.9 (Afanas'ev and Stesmans, 2000), and MgO's barriers on GaN are 2.3 eV for holes and 0.1 for electrons, against a measured 1.2 and 2.8 (Supardan and colleagues, 2019)."], "quench_ps": 13.8, "partly_crystallised": false, "strongest_bragg_peak_of_the_cations": 0.224, "barriers_ev": {"electrons": 0.355, "holes": 1.776}, "r2scan_gap_at_one_k_point_ev": 1.709, "largest_force_left_ev_angstrom": 0.35, "structure_from_learned_potential": {"lattice_angstrom": [[9.567, 5.524, 0.0], [-9.567, 5.524, 0.0], [0.0, 0.0, 49.376]], "sites_fractional": [["Ga", 0.0001, 0.4974, 0.5677], ["Ga", 0.164, 0.8351, 0.5683], ["Ga", 0.0007, 0.0022, 0.5691], ["Ga", 0.1651, 0.3314, 0.5669], ["Ga", 0.3303, 0.666, 0.5682], ["Ga", 0.3309, 0.165, 0.5687], ["Ga", 0.4993, 0.4977, 0.568], ["Ga", 0.6648, 0.8332, 0.5672], ["Ga", 0.4958, 0.9998, 0.5682], ["Ga", 0.663, 0.3334, 0.5688], ["Ga", 0.834, 0.6737, 0.5683], ["Ga", 0.8338, 0.1675, 0.5683], ["N", 0.1654, 0.6681, 0.5559], ["N", 0.3307, 0.0001, 0.5547], ["N", 0.1664, 0.1654, 0.5546], ["N", 0.3332, 0.5004, 0.5554], ["N", 0.4972, 0.8338, 0.5552], ["N", 0.4965, 0.332, 0.5552], ["N", 0.6637, 0.6652, 0.555], ["N", 0.8319, 0.9993, 0.5559], ["N", 0.6653, 0.167, 0.5562], ["N", 0.8325, 0.5024, 0.5569], ["N", 0.0005, 0.8364, 0.5547], ["N", 0.9989, 0.3314, 0.554], ["Ga", 0.1667, 0.6672, 0.516], ["Ga", 0.3327, 0.0002, 0.5157], ["Ga", 0.1668, 0.166, 0.5157], ["Ga", 0.3335, 0.5, 0.5158], ["Ga", 0.4994, 0.8335, 0.5157], ["Ga", 0.4991, 0.3328, 0.5158], ["Ga", 0.6663, 0.6663, 0.5156], ["Ga", 0.8339, 0.0002, 0.516], ["Ga", 0.6665, 0.1667, 0.5162], ["Ga", 0.8332, 0.5006, 0.5164], ["Ga", 0.0005, 0.8342, 0.5157], ["Ga", 0.9999, 0.3328, 0.5152], ["N", 0.0, 0.5, 0.5027], ["N", 0.1667, 0.8333, 0.5027], ["N", 0.0, 0.0, 0.5027], ["N", 0.1667, 0.3333, 0.5027], ["N", 0.3333, 0.6667, 0.5027], ["N", 0.3333, 0.1667, 0.5027], ["N", 0.5, 0.5, 0.5027], ["N", 0.6667, 0.8333, 0.5027], ["N", 0.5, 0.0, 0.5027], ["N", 0.6667, 0.3333, 0.5027], ["N", 0.8333, 0.6667, 0.5027], ["N", 0.8333, 0.1667, 0.5027], ["Ga", 0.0, 0.5, 0.463], ["Ga", 0.1667, 0.8333, 0.463], ["Ga", 0.0, 0.0, 0.463], ["Ga", 0.1667, 0.3333, 0.463], ["Ga", 0.3333, 0.6667, 0.463], ["Ga", 0.3333, 0.1667, 0.463], ["Ga", 0.5, 0.5, 0.463], ["Ga", 0.6667, 0.8333, 0.463], ["Ga", 0.5, 0.0, 0.463], ["Ga", 0.6667, 0.3333, 0.463], ["Ga", 0.8333, 0.6667, 0.463], ["Ga", 0.8333, 0.1667, 0.463], ["N", 0.1667, 0.6667, 0.4501], ["N", 0.3333, 1.0, 0.4501], ["N", 0.1667, 0.1667, 0.4501], ["N", 0.3333, 0.5, 0.4501], ["N", 0.5, 0.8333, 0.4501], ["N", 0.5, 0.3333, 0.4501], ["N", 0.6667, 0.6667, 0.4501], ["N", 0.8333, 1.0, 0.4501], ["N", 0.6667, 0.1667, 0.4501], ["N", 0.8333, 0.5, 0.4501], ["N", 0.0, 0.8333, 0.4501], ["N", 1.0, 0.3333, 0.4501], ["Ga", 0.1667, 0.6667, 0.4104], ["Ga", 0.3333, 1.0, 0.4104], ["Ga", 0.1667, 0.1667, 0.4104], ["Ga", 0.3333, 0.5, 0.4104], ["Ga", 0.5, 0.8333, 0.4104], ["Ga", 0.5, 0.3333, 0.4104], ["Ga", 0.6667, 0.6667, 0.4104], ["Ga", 0.8333, 1.0, 0.4104], ["Ga", 0.6667, 0.1667, 0.4104], ["Ga", 0.8333, 0.5, 0.4104], ["Ga", 0.0, 0.8333, 0.4104], ["Ga", 1.0, 0.3333, 0.4104], ["N", 0.0, 0.5, 0.3975], ["N", 0.1667, 0.8333, 0.3975], ["N", 0.0, 0.0, 0.3975], ["N", 0.1667, 0.3333, 0.3975], ["N", 0.3333, 0.6667, 0.3975], ["N", 0.3333, 0.1667, 0.3975], ["N", 0.5, 0.5, 0.3975], ["N", 0.6667, 0.8333, 0.3975], ["N", 0.5, 0.0, 0.3975], ["N", 0.6667, 0.3333, 0.3975], ["N", 0.8333, 0.6667, 0.3975], ["N", 0.8333, 0.1667, 0.3975], ["Ga", 0.0, 0.5, 0.3578], ["Ga", 0.1667, 0.8333, 0.3578], ["Ga", 0.0, 0.0, 0.3578], ["Ga", 0.1667, 0.3333, 0.3578], ["Ga", 0.3333, 0.6667, 0.3578], ["Ga", 0.3333, 0.1667, 0.3578], ["Ga", 0.5, 0.5, 0.3578], ["Ga", 0.6667, 0.8333, 0.3578], ["Ga", 0.5, 0.0, 0.3578], ["Ga", 0.6667, 0.3333, 0.3578], ["Ga", 0.8333, 0.6667, 0.3578], ["Ga", 0.8333, 0.1667, 0.3578], ["N", 0.1667, 0.6667, 0.3449], ["N", 0.3333, 1.0, 0.3449], ["N", 0.1667, 0.1667, 0.3449], ["N", 0.3333, 0.5, 0.3449], ["N", 0.5, 0.8333, 0.3449], ["N", 0.5, 0.3333, 0.3449], ["N", 0.6667, 0.6667, 0.3449], ["N", 0.8333, 1.0, 0.3449], ["N", 0.6667, 0.1667, 0.3449], ["N", 0.8333, 0.5, 0.3449], ["N", 0.0, 0.8333, 0.3449], ["N", 1.0, 0.3333, 0.3449], ["H", 0.3333, 1.0, 0.3242], ["H", 0.1667, 0.1667, 0.3242], ["H", 0.3333, 0.5, 0.3242], ["H", 0.5, 0.8333, 0.3242], ["H", 0.6667, 0.6667, 0.3242], ["H", 0.6667, 0.1667, 0.3242], ["H", 0.8333, 0.5, 0.3242], ["H", 0.0, 0.8333, 0.3242], ["H", 1.0, 0.3333, 0.3242], ["Ga", 0.998, 0.5011, 0.0014], ["Ga", 0.1649, 0.8345, 0.9996], ["Ga", 0.9993, 0.003, 0.9996], ["Ga", 0.1652, 0.338, 0.0024], ["Ga", 0.3305, 0.6717, 0.9988], ["Ga", 0.3332, 0.1671, 0.0002], ["Ga", 0.4972, 0.4987, 0.9992], ["Ga", 0.6613, 0.8311, 0.9991], ["Ga", 0.499, 0.0007, 0.9992], ["Ga", 0.6686, 0.3342, 0.0006], ["Ga", 0.8337, 0.6697, 0.0004], ["Ga", 0.8313, 0.1684, 0.9976], ["N", 0.1652, 0.6685, 0.0136], ["N", 0.3323, 0.9996, 0.0127], ["N", 0.1671, 0.1694, 0.0132], ["N", 0.3341, 0.5057, 0.0124], ["N", 0.4982, 0.8345, 0.0131], ["N", 0.5, 0.3328, 0.0131], ["N", 0.6636, 0.667, 0.0127], ["N", 0.8293, 1.0, 0.0115], ["N", 0.6666, 0.1669, 0.0126], ["N", 0.8318, 0.5019, 0.0139], ["N", 0.9998, 0.8381, 0.0128], ["N", 0.994, 0.3321, 0.0137], ["Ga", 0.1672, 0.6672, 0.0525], ["Ga", 0.3335, 0.9996, 0.0521], ["Ga", 0.1669, 0.1665, 0.0525], ["Ga", 0.3344, 0.5019, 0.0522], ["Ga", 0.4998, 0.8334, 0.0521], ["Ga", 0.5002, 0.3334, 0.0524], ["Ga", 0.6662, 0.6669, 0.0521], ["Ga", 0.8323, 0.0, 0.0516], ["Ga", 0.667, 0.1665, 0.0521], ["Ga", 0.8332, 0.5003, 0.0528], ["Ga", 0.0002, 0.8341, 0.0523], ["Ga", 0.9982, 0.3326, 0.0527], ["N", 0.0, 0.5, 0.0656], ["N", 0.1667, 0.8333, 0.0656], ["N", 0.0, 0.0, 0.0656], ["N", 0.1667, 0.3333, 0.0656], ["N", 0.3333, 0.6667, 0.0656], ["N", 0.3333, 0.1667, 0.0656], ["N", 0.5, 0.5, 0.0656], ["N", 0.6667, 0.8333, 0.0656], ["N", 0.5, 0.0, 0.0656], ["N", 0.6667, 0.3333, 0.0656], ["N", 0.8333, 0.6667, 0.0656], ["N", 0.8333, 0.1667, 0.0656], ["Ga", 0.0, 0.5, 0.1052], ["Ga", 0.1667, 0.8333, 0.1052], ["Ga", 0.0, 0.0, 0.1052], ["Ga", 0.1667, 0.3333, 0.1052], ["Ga", 0.3333, 0.6667, 0.1052], ["Ga", 0.3333, 0.1667, 0.1052], ["Ga", 0.5, 0.5, 0.1052], ["Ga", 0.6667, 0.8333, 0.1052], ["Ga", 0.5, 0.0, 0.1052], ["Ga", 0.6667, 0.3333, 0.1052], ["Ga", 0.8333, 0.6667, 0.1052], ["Ga", 0.8333, 0.1667, 0.1052], ["N", 0.1667, 0.6667, 0.1182], ["N", 0.3333, 1.0, 0.1182], ["N", 0.1667, 0.1667, 0.1182], ["N", 0.3333, 0.5, 0.1182], ["N", 0.5, 0.8333, 0.1182], ["N", 0.5, 0.3333, 0.1182], ["N", 0.6667, 0.6667, 0.1182], ["N", 0.8333, 1.0, 0.1182], ["N", 0.6667, 0.1667, 0.1182], ["N", 0.8333, 0.5, 0.1182], ["N", 0.0, 0.8333, 0.1182], ["N", 1.0, 0.3333, 0.1182], ["Ga", 0.1667, 0.6667, 0.1578], ["Ga", 0.3333, 1.0, 0.1578], ["Ga", 0.1667, 0.1667, 0.1578], ["Ga", 0.3333, 0.5, 0.1578], ["Ga", 0.5, 0.8333, 0.1578], ["Ga", 0.5, 0.3333, 0.1578], ["Ga", 0.6667, 0.6667, 0.1578], ["Ga", 0.8333, 1.0, 0.1578], ["Ga", 0.6667, 0.1667, 0.1578], ["Ga", 0.8333, 0.5, 0.1578], ["Ga", 0.0, 0.8333, 0.1578], ["Ga", 1.0, 0.3333, 0.1578], ["N", 0.0, 0.5, 0.1708], ["N", 0.1667, 0.8333, 0.1708], ["N", 0.0, 0.0, 0.1708], ["N", 0.1667, 0.3333, 0.1708], ["N", 0.3333, 0.6667, 0.1708], ["N", 0.3333, 0.1667, 0.1708], ["N", 0.5, 0.5, 0.1708], ["N", 0.6667, 0.8333, 0.1708], ["N", 0.5, 0.0, 0.1708], ["N", 0.6667, 0.3333, 0.1708], ["N", 0.8333, 0.6667, 0.1708], ["N", 0.8333, 0.1667, 0.1708], ["Ga", 0.0, 0.5, 0.2104], ["Ga", 0.1667, 0.8333, 0.2104], ["Ga", 0.0, 0.0, 0.2104], ["Ga", 0.1667, 0.3333, 0.2104], ["Ga", 0.3333, 0.6667, 0.2104], ["Ga", 0.3333, 0.1667, 0.2104], ["Ga", 0.5, 0.5, 0.2104], ["Ga", 0.6667, 0.8333, 0.2104], ["Ga", 0.5, 0.0, 0.2104], ["Ga", 0.6667, 0.3333, 0.2104], ["Ga", 0.8333, 0.6667, 0.2104], ["Ga", 0.8333, 0.1667, 0.2104], ["N", 0.1667, 0.6667, 0.2234], ["N", 0.3333, 1.0, 0.2234], ["N", 0.1667, 0.1667, 0.2234], ["N", 0.3333, 0.5, 0.2234], ["N", 0.5, 0.8333, 0.2234], ["N", 0.5, 0.3333, 0.2234], ["N", 0.6667, 0.6667, 0.2234], ["N", 0.8333, 1.0, 0.2234], ["N", 0.6667, 0.1667, 0.2234], ["N", 0.8333, 0.5, 0.2234], ["N", 0.0, 0.8333, 0.2234], ["N", 1.0, 0.3333, 0.2234], ["H", 0.3333, 1.0, 0.244], ["H", 0.1667, 0.1667, 0.244], ["H", 0.3333, 0.5, 0.244], ["H", 0.5, 0.8333, 0.244], ["H", 0.6667, 0.6667, 0.244], ["H", 0.6667, 0.1667, 0.244], ["H", 0.8333, 0.5, 0.244], ["H", 0.0, 0.8333, 0.244], ["H", 1.0, 0.3333, 0.244], ["O", 0.0213, 0.0205, 0.6063], ["O", 0.9008, 0.2031, 0.853], ["Nb", 0.3172, 0.9814, 0.6273], ["O", 0.2962, 0.9858, 0.7098], ["Nb", 0.5347, 0.3405, 0.6355], ["O", 0.9764, 0.4862, 0.8675], ["Sn", 0.1947, 0.0504, 0.7333], ["O", 0.4952, 0.4718, 0.9625], ["O", 0.9834, 0.1968, 0.797], ["Nb", 0.4968, 0.8307, 0.9392], ["Nb", 0.0737, 0.29, 0.7647], ["Nb", 0.8498, 0.7028, 0.7234], ["O", 0.6722, 0.5076, 0.7292], ["O", 0.6572, 0.3538, 0.8618], ["O", 0.6067, 0.9888, 0.9174], ["O", 0.3416, 0.8989, 0.6579], ["O", 0.6685, 0.5128, 0.9084], ["Nb", 0.547, 0.32, 0.7364], ["O", 0.9584, 0.6881, 0.645], ["O", 0.3272, 0.1486, 0.9632], ["O", 0.5245, 0.2122, 0.9219], ["O", 0.7418, 0.944, 0.7898], ["O", 0.149, 0.0108, 0.6462], ["O", 0.449, 0.6776, 0.9103], ["Sn", 0.6786, 0.1784, 0.937], ["O", 0.674, 0.462, 0.6567], ["O", 0.8542, 0.1856, 0.6053], ["O", 0.4255, 0.1355, 0.8195], ["O", 0.8454, 0.7415, 0.603], ["O", 0.5785, 0.223, 0.7093], ["O", 0.4417, 0.0544, 0.8686], ["O", 0.4507, 0.9056, 0.791], ["O", 0.8289, 0.6669, 0.9638], ["O", 0.2479, 0.387, 0.7856], ["Nb", 0.1045, 0.6678, 0.9408], ["O", 0.0595, 0.6588, 0.8135], ["O", 0.4294, 0.3692, 0.8321], ["Nb", 0.4184, 0.061, 0.7869], ["O", 0.5126, 0.5099, 0.6072], ["O", 0.1675, 0.3121, 0.6037], ["O", 0.6096, 0.9796, 0.6886], ["O", 0.5556, 0.1965, 0.7652], ["O", 0.3498, 0.3228, 0.6463], ["O", 0.1594, 0.8525, 0.6061], ["Nb", 0.0458, 0.6741, 0.8479], ["O", 0.6324, 0.3367, 0.6052], ["O", 0.02, 0.4711, 0.6035], ["Sn", 0.8119, 0.4956, 0.8886], ["O", 0.1798, 0.4229, 0.8749], ["O", 0.0081, 0.5243, 0.9646], ["O", 0.3296, 0.1589, 0.6068], ["O", 0.9601, 0.1922, 0.9087], ["O", 0.3275, 0.7128, 0.9621], ["O", 0.8322, 0.8722, 0.6547], ["O", 0.0053, 0.8791, 0.7319], ["O", 0.0024, 0.0406, 0.9627], ["O", 0.2349, 0.9916, 0.9108], ["Nb", 0.1741, 0.1943, 0.6313], ["O", 0.3616, 0.2553, 0.7303], ["O", 0.3773, 0.2534, 0.8846], ["Nb", 0.9559, 0.8483, 0.6319], ["O", 0.6196, 0.8137, 0.9617], ["O", 0.943, 0.9764, 0.8339], ["Nb", 0.8635, 0.0661, 0.8241], ["O", 0.5241, 0.0081, 0.9622], ["Nb", 0.4731, 0.2466, 0.8562], ["Nb", 0.5749, 0.8509, 0.8062], ["O", 0.8686, 0.6375, 0.8576], ["Nb", 0.4975, 0.6624, 0.622], ["Nb", 0.3394, 0.1702, 0.9263], ["O", 0.654, 0.9452, 0.8372], ["O", 0.1509, 0.874, 0.8587], ["Nb", 0.9787, 0.3214, 0.8824], ["O", 0.9104, 0.4305, 0.7012], ["O", 0.0937, 0.1642, 0.7442], ["Nb", 0.9059, 0.5167, 0.665], ["O", 0.7324, 0.7759, 0.7111], ["O", 0.0471, 0.2321, 0.6499], ["O", 0.2496, 0.7132, 0.8659], ["O", 0.1348, 0.5162, 0.9188], ["O", 0.3431, 0.6519, 0.6059], ["O", 0.2541, 0.0202, 0.7703], ["O", 0.9786, 0.643, 0.9135], ["Sn", 0.6777, 0.8506, 0.6801], ["O", 0.1401, 0.4717, 0.7441], ["O", 0.8176, 0.3221, 0.9054], ["Sn", 0.4646, 0.0427, 0.6867], ["Nb", 0.4261, 0.4553, 0.8004], ["O", 0.1387, 0.3492, 0.966], ["Nb", 0.965, 0.3297, 0.629], ["Sn", 0.6719, 0.5065, 0.9472], ["O", 0.505, 0.6544, 0.8064], ["Nb", 0.0437, 0.1994, 0.9437], ["O", 0.9329, 0.601, 0.747], ["O", 0.5226, 0.6985, 0.659], ["O", 0.0618, 0.5162, 0.6558], ["O", 0.518, 0.4166, 0.7755], ["O", 0.8945, 0.2911, 0.7557], ["O", 0.816, 0.3337, 0.647], ["Nb", 0.2737, 0.601, 0.894], ["O", 0.4757, 0.1616, 0.6524], ["O", 0.2936, 0.7885, 0.9146], ["O", 0.2103, 0.2391, 0.925], ["O", 0.453, 0.9858, 0.6047], ["Nb", 0.9671, 0.4603, 0.7366], ["O", 0.9034, 0.6597, 0.6933], ["O", 0.8404, 0.1804, 0.9593], ["Nb", 0.2885, 0.9058, 0.8835], ["O", 0.1438, 0.8199, 0.9625], ["O", 0.6339, 0.8142, 0.6046], ["O", 0.6917, 0.3428, 0.9627]]}, "structure_after_r2scan": {"lattice_angstrom": [[9.567, 5.524, 0.0], [-9.567, 5.524, 0.0], [0.0, 0.0, 49.376]], "sites_fractional": [["Ga", 0.0019, 0.4993, 0.5669], ["Ga", 0.1659, 0.8364, 0.5682], ["Ga", 0.0023, 0.0016, 0.569], ["Ga", 0.1646, 0.3319, 0.5675], ["Ga", 0.3326, 0.667, 0.5684], ["Ga", 0.3331, 0.1658, 0.5686], ["Ga", 0.4989, 0.4969, 0.5673], ["Ga", 0.6662, 0.8327, 0.5674], ["Ga", 0.4978, 0.0008, 0.5676], ["Ga", 0.6648, 0.3345, 0.5694], ["Ga", 0.8353, 0.6709, 0.5682], ["Ga", 0.8336, 0.1689, 0.5684], ["N", 0.1685, 0.6702, 0.5557], ["N", 0.3321, 0.0008, 0.5546], ["N", 0.1676, 0.1667, 0.5551], ["N", 0.3323, 0.4999, 0.5554], ["N", 0.4997, 0.8344, 0.5553], ["N", 0.4982, 0.3321, 0.555], ["N", 0.6659, 0.6653, 0.5551], ["N", 0.8334, 0.0005, 0.5563], ["N", 0.6663, 0.1683, 0.556], ["N", 0.8337, 0.5017, 0.5563], ["N", 0.0009, 0.8359, 0.5547], ["N", 0.9993, 0.3316, 0.554], ["Ga", 0.1673, 0.6678, 0.5158], ["Ga", 0.3329, 0.0003, 0.5155], ["Ga", 0.167, 0.1665, 0.5158], ["Ga", 0.333, 0.4998, 0.5157], ["Ga", 0.4998, 0.8336, 0.5157], ["Ga", 0.4995, 0.3328, 0.5157], ["Ga", 0.6668, 0.6663, 0.5156], ["Ga", 0.834, 0.0005, 0.5161], ["Ga", 0.6667, 0.1672, 0.5161], ["Ga", 0.8331, 0.5002, 0.5162], ["Ga", 0.0005, 0.8341, 0.5156], ["Ga", 1.0, 0.3327, 0.5152], ["N", 0.0, 0.5, 0.5027], ["N", 0.1667, 0.8333, 0.5027], ["N", 0.0, 0.0, 0.5027], ["N", 0.1667, 0.3333, 0.5027], ["N", 0.3333, 0.6667, 0.5027], ["N", 0.3333, 0.1667, 0.5027], ["N", 0.5, 0.5, 0.5027], ["N", 0.6667, 0.8333, 0.5027], ["N", 0.5, 0.0, 0.5027], ["N", 0.6667, 0.3333, 0.5027], ["N", 0.8333, 0.6667, 0.5027], ["N", 0.8333, 0.1667, 0.5027], ["Ga", 0.0, 0.5, 0.463], ["Ga", 0.1667, 0.8333, 0.463], ["Ga", 0.0, 0.0, 0.463], ["Ga", 0.1667, 0.3333, 0.463], ["Ga", 0.3333, 0.6667, 0.463], ["Ga", 0.3333, 0.1667, 0.463], ["Ga", 0.5, 0.5, 0.463], ["Ga", 0.6667, 0.8333, 0.463], ["Ga", 0.5, 0.0, 0.463], ["Ga", 0.6667, 0.3333, 0.463], ["Ga", 0.8333, 0.6667, 0.463], ["Ga", 0.8333, 0.1667, 0.463], ["N", 0.1667, 0.6667, 0.4501], ["N", 0.3333, 1.0, 0.4501], ["N", 0.1667, 0.1667, 0.4501], ["N", 0.3333, 0.5, 0.4501], ["N", 0.5, 0.8333, 0.4501], ["N", 0.5, 0.3333, 0.4501], ["N", 0.6667, 0.6667, 0.4501], ["N", 0.8333, 1.0, 0.4501], ["N", 0.6667, 0.1667, 0.4501], ["N", 0.8333, 0.5, 0.4501], ["N", 0.0, 0.8333, 0.4501], ["N", 1.0, 0.3333, 0.4501], ["Ga", 0.1667, 0.6667, 0.4104], ["Ga", 0.3333, 1.0, 0.4104], ["Ga", 0.1667, 0.1667, 0.4104], ["Ga", 0.3333, 0.5, 0.4104], ["Ga", 0.5, 0.8333, 0.4104], ["Ga", 0.5, 0.3333, 0.4104], ["Ga", 0.6667, 0.6667, 0.4104], ["Ga", 0.8333, 1.0, 0.4104], ["Ga", 0.6667, 0.1667, 0.4104], ["Ga", 0.8333, 0.5, 0.4104], ["Ga", 0.0, 0.8333, 0.4104], ["Ga", 1.0, 0.3333, 0.4104], ["N", 0.0, 0.5, 0.3975], ["N", 0.1667, 0.8333, 0.3975], ["N", 0.0, 0.0, 0.3975], ["N", 0.1667, 0.3333, 0.3975], ["N", 0.3333, 0.6667, 0.3975], ["N", 0.3333, 0.1667, 0.3975], ["N", 0.5, 0.5, 0.3975], ["N", 0.6667, 0.8333, 0.3975], ["N", 0.5, 0.0, 0.3975], ["N", 0.6667, 0.3333, 0.3975], ["N", 0.8333, 0.6667, 0.3975], ["N", 0.8333, 0.1667, 0.3975], ["Ga", 0.0, 0.5, 0.3578], ["Ga", 0.1667, 0.8333, 0.3578], ["Ga", 0.0, 0.0, 0.3578], ["Ga", 0.1667, 0.3333, 0.3578], ["Ga", 0.3333, 0.6667, 0.3578], ["Ga", 0.3333, 0.1667, 0.3578], ["Ga", 0.5, 0.5, 0.3578], ["Ga", 0.6667, 0.8333, 0.3578], ["Ga", 0.5, 0.0, 0.3578], ["Ga", 0.6667, 0.3333, 0.3578], ["Ga", 0.8333, 0.6667, 0.3578], ["Ga", 0.8333, 0.1667, 0.3578], ["N", 0.1667, 0.6667, 0.3449], ["N", 0.3333, 1.0, 0.3449], ["N", 0.1667, 0.1667, 0.3449], ["N", 0.3333, 0.5, 0.3449], ["N", 0.5, 0.8333, 0.3449], ["N", 0.5, 0.3333, 0.3449], ["N", 0.6667, 0.6667, 0.3449], ["N", 0.8333, 1.0, 0.3449], ["N", 0.6667, 0.1667, 0.3449], ["N", 0.8333, 0.5, 0.3449], ["N", 0.0, 0.8333, 0.3449], ["N", 1.0, 0.3333, 0.3449], ["H", 0.3333, 1.0, 0.3242], ["H", 0.1667, 0.1667, 0.3242], ["H", 0.3333, 0.5, 0.3242], ["H", 0.5, 0.8333, 0.3242], ["H", 0.6667, 0.6667, 0.3242], ["H", 0.6667, 0.1667, 0.3242], ["H", 0.8333, 0.5, 0.3242], ["H", 0.0, 0.8333, 0.3242], ["H", 1.0, 0.3333, 0.3242], ["Ga", 0.9996, 0.5001, 0.0017], ["Ga", 0.1663, 0.8325, 0.9998], ["Ga", 0.0006, 0.0008, 0.0003], ["Ga", 0.1665, 0.3358, 0.0024], ["Ga", 0.3326, 0.6704, 0.9993], ["Ga", 0.3349, 0.1648, 0.9999], ["Ga", 0.4995, 0.4971, 0.9991], ["Ga", 0.6634, 0.8294, 0.9997], ["Ga", 0.5009, 0.9985, 0.9992], ["Ga", 0.6701, 0.3314, 0.0009], ["Ga", 0.8347, 0.6678, 0.0003], ["Ga", 0.8337, 0.1667, 0.9981], ["N", 0.1671, 0.6674, 0.0137], ["N", 0.3341, 0.9979, 0.0126], ["N", 0.1691, 0.1676, 0.0131], ["N", 0.3357, 0.5037, 0.0122], ["N", 0.4999, 0.833, 0.0132], ["N", 0.5012, 0.3306, 0.0129], ["N", 0.6652, 0.6653, 0.0129], ["N", 0.8313, 0.9986, 0.0119], ["N", 0.6683, 0.1646, 0.0126], ["N", 0.8332, 0.5002, 0.0138], ["N", 0.0012, 0.8356, 0.0128], ["N", 0.9964, 0.3313, 0.0136], ["Ga", 0.1672, 0.6671, 0.0527], ["Ga", 0.3337, 0.9995, 0.0522], ["Ga", 0.1673, 0.1665, 0.0526], ["Ga", 0.3346, 0.5017, 0.0522], ["Ga", 0.4999, 0.8334, 0.0523], ["Ga", 0.5002, 0.333, 0.0523], ["Ga", 0.6663, 0.6666, 0.0522], ["Ga", 0.8325, 0.9999, 0.0519], ["Ga", 0.6671, 0.1661, 0.0522], ["Ga", 0.8332, 0.5002, 0.0529], ["Ga", 0.0003, 0.8336, 0.0524], ["Ga", 0.9985, 0.3326, 0.0528], ["N", 0.0, 0.5, 0.0656], ["N", 0.1667, 0.8333, 0.0656], ["N", 0.0, 0.0, 0.0656], ["N", 0.1667, 0.3333, 0.0656], ["N", 0.3333, 0.6667, 0.0656], ["N", 0.3333, 0.1667, 0.0656], ["N", 0.5, 0.5, 0.0656], ["N", 0.6667, 0.8333, 0.0656], ["N", 0.5, 0.0, 0.0656], ["N", 0.6667, 0.3333, 0.0656], ["N", 0.8333, 0.6667, 0.0656], ["N", 0.8333, 0.1667, 0.0656], ["Ga", 0.0, 0.5, 0.1052], ["Ga", 0.1667, 0.8333, 0.1052], ["Ga", 0.0, 0.0, 0.1052], ["Ga", 0.1667, 0.3333, 0.1052], ["Ga", 0.3333, 0.6667, 0.1052], ["Ga", 0.3333, 0.1667, 0.1052], ["Ga", 0.5, 0.5, 0.1052], ["Ga", 0.6667, 0.8333, 0.1052], ["Ga", 0.5, 0.0, 0.1052], ["Ga", 0.6667, 0.3333, 0.1052], ["Ga", 0.8333, 0.6667, 0.1052], ["Ga", 0.8333, 0.1667, 0.1052], ["N", 0.1667, 0.6667, 0.1182], ["N", 0.3333, 1.0, 0.1182], ["N", 0.1667, 0.1667, 0.1182], ["N", 0.3333, 0.5, 0.1182], ["N", 0.5, 0.8333, 0.1182], ["N", 0.5, 0.3333, 0.1182], ["N", 0.6667, 0.6667, 0.1182], ["N", 0.8333, 1.0, 0.1182], ["N", 0.6667, 0.1667, 0.1182], ["N", 0.8333, 0.5, 0.1182], ["N", 0.0, 0.8333, 0.1182], ["N", 1.0, 0.3333, 0.1182], ["Ga", 0.1667, 0.6667, 0.1578], ["Ga", 0.3333, 1.0, 0.1578], ["Ga", 0.1667, 0.1667, 0.1578], ["Ga", 0.3333, 0.5, 0.1578], ["Ga", 0.5, 0.8333, 0.1578], ["Ga", 0.5, 0.3333, 0.1578], ["Ga", 0.6667, 0.6667, 0.1578], ["Ga", 0.8333, 1.0, 0.1578], ["Ga", 0.6667, 0.1667, 0.1578], ["Ga", 0.8333, 0.5, 0.1578], ["Ga", 0.0, 0.8333, 0.1578], ["Ga", 1.0, 0.3333, 0.1578], ["N", 0.0, 0.5, 0.1708], ["N", 0.1667, 0.8333, 0.1708], ["N", 0.0, 0.0, 0.1708], ["N", 0.1667, 0.3333, 0.1708], ["N", 0.3333, 0.6667, 0.1708], ["N", 0.3333, 0.1667, 0.1708], ["N", 0.5, 0.5, 0.1708], ["N", 0.6667, 0.8333, 0.1708], ["N", 0.5, 0.0, 0.1708], ["N", 0.6667, 0.3333, 0.1708], ["N", 0.8333, 0.6667, 0.1708], ["N", 0.8333, 0.1667, 0.1708], ["Ga", 0.0, 0.5, 0.2104], ["Ga", 0.1667, 0.8333, 0.2104], ["Ga", 0.0, 0.0, 0.2104], ["Ga", 0.1667, 0.3333, 0.2104], ["Ga", 0.3333, 0.6667, 0.2104], ["Ga", 0.3333, 0.1667, 0.2104], ["Ga", 0.5, 0.5, 0.2104], ["Ga", 0.6667, 0.8333, 0.2104], ["Ga", 0.5, 0.0, 0.2104], ["Ga", 0.6667, 0.3333, 0.2104], ["Ga", 0.8333, 0.6667, 0.2104], ["Ga", 0.8333, 0.1667, 0.2104], ["N", 0.1667, 0.6667, 0.2234], ["N", 0.3333, 1.0, 0.2234], ["N", 0.1667, 0.1667, 0.2234], ["N", 0.3333, 0.5, 0.2234], ["N", 0.5, 0.8333, 0.2234], ["N", 0.5, 0.3333, 0.2234], ["N", 0.6667, 0.6667, 0.2234], ["N", 0.8333, 1.0, 0.2234], ["N", 0.6667, 0.1667, 0.2234], ["N", 0.8333, 0.5, 0.2234], ["N", 0.0, 0.8333, 0.2234], ["N", 1.0, 0.3333, 0.2234], ["H", 0.3333, 1.0, 0.244], ["H", 0.1667, 0.1667, 0.244], ["H", 0.3333, 0.5, 0.244], ["H", 0.5, 0.8333, 0.244], ["H", 0.6667, 0.6667, 0.244], ["H", 0.6667, 0.1667, 0.244], ["H", 0.8333, 0.5, 0.244], ["H", 0.0, 0.8333, 0.244], ["H", 1.0, 0.3333, 0.244], ["O", 0.0215, 0.0103, 0.6064], ["O", 0.9063, 0.1831, 0.8522], ["Nb", 0.329, 0.988, 0.6272], ["O", 0.3229, 0.9793, 0.7105], ["Nb", 0.5234, 0.3423, 0.6336], ["O", 0.9819, 0.4685, 0.8683], ["Sn", 0.2147, 0.0429, 0.7327], ["O", 0.5, 0.4703, 0.9624], ["O", 0.9885, 0.1888, 0.7961], ["Nb", 0.5015, 0.823, 0.9394], ["Nb", 0.0946, 0.2794, 0.7657], ["Nb", 0.869, 0.6926, 0.722], ["O", 0.6906, 0.5036, 0.7289], ["O", 0.6663, 0.3336, 0.8636], ["O", 0.6104, 0.9807, 0.9177], ["O", 0.354, 0.9022, 0.6572], ["O", 0.6797, 0.5063, 0.9086], ["Nb", 0.5681, 0.3146, 0.7353], ["O", 0.0149, 0.7067, 0.6467], ["O", 0.3312, 0.1415, 0.9628], ["O", 0.5291, 0.2039, 0.922], ["O", 0.76, 0.9305, 0.7877], ["O", 0.1574, 0.011, 0.6468], ["O", 0.4538, 0.6646, 0.9117], ["Sn", 0.6829, 0.1707, 0.9374], ["O", 0.6292, 0.4838, 0.6538], ["O", 0.8493, 0.1923, 0.6057], ["O", 0.4515, 0.1265, 0.818], ["O", 0.8577, 0.7193, 0.6044], ["O", 0.6027, 0.2239, 0.707], ["O", 0.4462, 0.0328, 0.8676], ["O", 0.4709, 0.8955, 0.7892], ["O", 0.8307, 0.661, 0.9637], ["O", 0.2666, 0.3524, 0.7874], ["Nb", 0.1156, 0.6644, 0.9413], ["O", 0.0669, 0.6386, 0.8138], ["O", 0.4579, 0.3616, 0.8318], ["Nb", 0.4373, 0.0501, 0.7852], ["O", 0.4982, 0.4977, 0.6059], ["O", 0.1452, 0.3077, 0.6046], ["O", 0.6266, 0.9754, 0.6869], ["O", 0.5711, 0.1806, 0.7625], ["O", 0.3332, 0.3154, 0.646], ["O", 0.1678, 0.8602, 0.6057], ["Nb", 0.052, 0.656, 0.8481], ["O", 0.6396, 0.3428, 0.6056], ["O", 0.0254, 0.4784, 0.6026], ["Sn", 0.8215, 0.4833, 0.8895], ["O", 0.1809, 0.4042, 0.8767], ["O", 0.0147, 0.5222, 0.9649], ["O", 0.3323, 0.1624, 0.6065], ["O", 0.9581, 0.1752, 0.909], ["O", 0.3314, 0.7086, 0.9624], ["O", 0.8473, 0.861, 0.6544], ["O", 0.0271, 0.8713, 0.7296], ["O", 0.0026, 0.0289, 0.963], ["O", 0.2415, 0.9754, 0.9111], ["Nb", 0.1648, 0.1809, 0.6321], ["O", 0.3815, 0.2465, 0.729], ["O", 0.3812, 0.2323, 0.8833], ["Nb", 0.9708, 0.8376, 0.6312], ["O", 0.6237, 0.8089, 0.9623], ["O", 0.9632, 0.9687, 0.8322], ["Nb", 0.8741, 0.0498, 0.8233], ["O", 0.5274, 0.0024, 0.9622], ["Nb", 0.4847, 0.2291, 0.8559], ["Nb", 0.5909, 0.8328, 0.8031], ["O", 0.8724, 0.6165, 0.8573], ["Nb", 0.5004, 0.6571, 0.6223], ["Nb", 0.3419, 0.1564, 0.9258], ["O", 0.6666, 0.9187, 0.8351], ["O", 0.1537, 0.8568, 0.8585], ["Nb", 0.9811, 0.3018, 0.882], ["O", 0.0385, 0.4899, 0.702], ["O", 0.1155, 0.1564, 0.7442], ["Nb", 0.0078, 0.5497, 0.6657], ["O", 0.7506, 0.7683, 0.7095], ["O", 0.0365, 0.2141, 0.6502], ["O", 0.2493, 0.694, 0.8669], ["O", 0.1468, 0.5072, 0.9212], ["O", 0.3534, 0.6595, 0.6058], ["O", 0.2702, 0.0092, 0.7696], ["O", 0.9924, 0.6362, 0.9129], ["Sn", 0.6931, 0.8429, 0.6793], ["O", 0.1812, 0.4851, 0.7549], ["O", 0.8242, 0.3103, 0.9064], ["Sn", 0.4856, 0.0456, 0.6853], ["Nb", 0.4496, 0.4377, 0.7994], ["O", 0.1409, 0.336, 0.9657], ["Nb", 0.9867, 0.3333, 0.6263], ["Sn", 0.6751, 0.4989, 0.9475], ["O", 0.5229, 0.6374, 0.8023], ["Nb", 0.0454, 0.1862, 0.9437], ["O", 0.9532, 0.5971, 0.747], ["O", 0.5282, 0.7007, 0.6591], ["O", 0.1409, 0.5242, 0.6507], ["O", 0.5401, 0.397, 0.7744], ["O", 0.9329, 0.2939, 0.7496], ["O", 0.8735, 0.3799, 0.6513], ["Nb", 0.2784, 0.585, 0.8956], ["O", 0.4772, 0.1638, 0.6524], ["O", 0.302, 0.7764, 0.9146], ["O", 0.21, 0.2221, 0.9243], ["O", 0.4625, 0.9924, 0.6043], ["Nb", 0.0248, 0.4817, 0.739], ["O", 0.922, 0.6404, 0.6931], ["O", 0.8439, 0.1733, 0.9597], ["Nb", 0.2917, 0.8892, 0.8833], ["O", 0.1494, 0.8153, 0.9626], ["O", 0.6437, 0.8033, 0.6049], ["O", 0.6944, 0.3358, 0.963]]}, "definitions": "The barrier for holes is the channel's valence edge less the insulator's, and that for electrons is the insulator's conduction edge less the channel's. By our own rule, the glass's valence edge passes over one filled level for every 20 anions, which in oxides usually puts it 0.2 to 0.7 eV under the highest, and with nitrogen can put it further. Its conduction edge passes over up to as many empty levels that are spread over fewer than ten atoms.", "run_times": ["r²SCAN and HSE06 on the channel's crystal (4 atoms): 11 s on 16 vCPUs (Intel Xeon).", "melt, quench and vibrations of the glass with PET-MAD, 6 runs (102 atoms): 1,233 to 1,827 s each on 4 vCPUs (AMD EPYC, Intel Xeon).", "r²SCAN relaxation of the glass in the DFT code, 6 runs (102 atoms): 348 to 1,288 s each on 16 vCPUs (Intel Xeon).", "levels of the glass in the DFT code, once with HSE06 and twice with dielectric-dependent PBE0, 6 runs (102 atoms): 369 to 899 s each on 16 vCPUs (Intel Xeon).", "melt and quench of the insulator on the channel with PET-MAD, 10 runs (279 atoms): 1,299 to 2,410 s each on 16 vCPUs (AMD EPYC).", "r²SCAN relaxation of the stack in the DFT code, 10 runs (369 atoms): 455 to 1,884 s each on 16 vCPUs (Intel Xeon)."]}